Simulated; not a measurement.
{"property": "binding of a point defect to a dislocation", "host": "SiC", "host_structure": "4H", "dislocation": "basal 30° Shockley partial", "burgers_vector": "1/3⟨1-100⟩, 1.78 Å long", "line": "⟨11-20⟩", "glide_plane": "(0001)", "core": "C core", "form": "glide set, with its core atoms paired along the line", "defect": "Ge in place of Si", "series": ["Substitutes for Si, and its vacancy, at the basal 30° Shockley partial (C core) in 4H-SiC, by defect", "Ge in place of Si at the dislocations of 4H-SiC, by dislocation"], "definition": "The defect's energy in the perfect crystal less that at its best place found at the core, each over the same cell without it, so that a positive value means attraction. The defect is defined by the atoms added and removed, and may take any shape. The main value has the Fermi level at the middle of each method's own gap, and on each side the charge that HSE06 makes stable there, among those found. The cores' own bands keep their filling.", "cell": "A periodic cell of 896 atoms, 12.3 Å long along the line, has two straight dislocations of opposite sign, joined by a ribbon of single Shockley stacking fault. Each lies 17 Å from the nearest other, and the cell was strained to cancel its mean stress, except along the line. The two cores are chemically unlike. One dislocation takes the defect.", "method": "Plane-wave PAW DFT in our DFT code, at 0 K, with no vibrations or spin–orbit coupling. Every run has a cutoff of 330 eV (the middle of its fade, and below the program's default for many elements) and Gaussian smearing of 0.01 eV. r²SCAN relaxed the structures, at its own lattice. The values in HSE06 and a dielectric-dependent r²SCAN hybrid (15.1% exact exchange, which is 1/ε∞ in r²SCAN) are single points on those. Each supercell's energy follows our DFT code's search for lower electronic states, magnetic ones included. The reference is a perfect supercell of 896 atoms with the same length along the line. Forces are under 0.02 eV/Å, at the k-point (¼, ¼, ¼). Charged cells have Kumagai and Oba's correction, with r²SCAN's static permittivity (a mean of 10.0), and the two cells are aligned by the potential at the atoms farthest from the cores. A charge counts only where our own test finds its carriers bound to the defect, and not spread through the cell or along a core. A carrier that only a hybrid's own relaxation would trap is missed.", "search": "At the core the learned potential PET-MAD made 68 relaxations, from unlike sites and from random leaps. At each charge of the main search another learned potential relaxed 48 starts. DFT relaxed 23 structures: the lowest of those and some sites picked for their strain or bonding, and at other charges its own lowest and some with a bond opened. The perfect crystal was searched likewise, with 6 in DFT.", "known_errors": "This kind of calculation missed its small check against measurements. In Si, r²SCAN binds neutral O 44% and neutral B 90% more strongly than measured, and neutral Au 53% more weakly, though measurements average over sites. A weaker check of sites, mostly against images of nitride alloys, passed with 9 of 10: in eight cases in GaN, AlN and diamond (four from one experiment) r²SCAN puts the solute on the observed side of the core, as its size alone would, and in GaN it picks the dislocation that gathers more Al, but not the one that gathers more Mg. Binding energies in other hosts, and the charge levels, are unchecked. In 15 repeats, a cell with 1.8 times the atoms changed r²SCAN's binding by 0.025 eV (3%) on average, and by up to 0.08 eV (20%) for a charged dopant in GaAs. In 5, a longer line changed it by 0.016 eV (1%) on average. In 29 random cases, two searches from different seeds, one twice as wide and neither with exchanges of atoms, gave main values within 0.05 eV in 25. For a vacancy and an interstitial in SiC they differed by 0.6 and 0.7 eV (19 and 66%). In 6 cases the energy at some charge differed by over 0.1 eV, so the other charges and the levels are less sure. On 67 bindings in 14 semiconductors, r²SCAN in VASP differed by 0.024 eV (2%) on average, and at most by 0.18 eV (43%), for Cu in InP. That leaves out five in which VASP ended in another spin state, and those in which it gave no value. In 58 tests of r²SCAN, PBEsol and RPBE on small cells, these settings gave forces within 0.5% of those at 600 eV with the default cores.", "charge": {"at_the_core": 0, "in_the_perfect_crystal": 0}, "binding_energy_eV": {"r²SCAN": 0.26, "HSE06": 0.26, "dielectric-dependent r²SCAN hybrid": 0.25}, "agreement": "All find attraction. They span 0.01 eV, or 4% of their mean size.", "by_charge": {"+2": {"r²SCAN at the core": "changes the other dislocation's bonds, probably by passing carriers to it", "r²SCAN in the perfect crystal": "leaves holes in a band"}, "0": {"r²SCAN at the core": "4 C at 1.98–2.02 Å, 0.0 μB", "r²SCAN in the perfect crystal": "4 C at 1.95–1.96 Å, 0.0 μB", "binding_eV": {"r²SCAN": 0.26, "HSE06": 0.26}}, "−1": {"r²SCAN at the core": "4 C at 1.98–2.03 Å, 1.0 μB, but not stable while the clean core is neutral, so the core itself may hold these carriers", "r²SCAN in the perfect crystal": "not calculated"}, "−2": {"r²SCAN at the core": "4 C at 1.98–2.03 Å, 0.0 μB, but not stable while the clean core is neutral, so the core itself may hold these carriers", "r²SCAN in the perfect crystal": "leaves electrons in a band"}}, "charge_levels": {"about": "Transitions between the charges that count, in eV above the perfect crystal's valence edge, so with no shallow, hydrogen-like ones. HSE06 has only the charges that r²SCAN makes stable in or near its gap, at the core or in the crystal. The core's are given only within the window in which the clean core stays neutral, as judged by the clean array's bands and by opening a bond to trap two carriers. Here it's narrowed by a deeper trap, which separate runs found by relaxing a guest's charged form without the guest.", "r²SCAN": {"crystal's_gap": 2.61, "in_the_perfect_crystal": "none found", "window": [0.44, 1.7], "at_the_core": "none found", "binding_eV_with_the_Fermi_level_at_the_window's_ends": [0.26, 0.26]}, "HSE06": {"crystal's_gap": 3.14, "in_the_perfect_crystal": "none found", "window": [0.46, 2.39], "at_the_core": "none found", "binding_eV_with_the_Fermi_level_at_the_window's_ends": [0.26, 0.26]}}, "by_place": {"about": "r²SCAN's binding at each unlike place that it relaxed, with the charge 0 there and in the perfect crystal. The crystal has hexagonal and cubic sites, and the reference is the lower, so a place of the other sort includes their difference.", "columns": ["x from the core's middle (Å)", "y", "the clean site's volume (% over the crystal's)", "nearest atoms", "binding (eV)"], "rows": [[1.5, 0.3, 11.6, "4 C at 1.98–2.02 Å", 0.26], [-1.6, 0.3, 9.1, "4 C at 1.97–2.02 Å", 0.2], [-0.5, 2.7, 6.1, "4 C at 1.93–2.04 Å", 0.19], [-8.5, 7.9, -0.7, "4 C at 1.95–1.96 Å", -0.01, "between the dislocations"], [1.6, 0.3, 1.2, "4 C at 1.90–1.99 Å", -0.02], [-4.3, 0.3, -3.1, "4 C at 1.88–1.97 Å", -0.15]]}, "structures_in_r²SCAN": {"about": "Of the main states. Atoms are given in Å from the guest, with z along the line, and at the core y normal to (0001). The crystal's nearest neighbours are 1.89 Å apart. A Löwdin charge depends on its basis, and suits only a comparison of the two places.", "clean_core": {"period_ang": 6.16, "in_6.16_ang_of_line": {"rings_of_3_4_5_or_7_atoms": {"5": 3}, "atoms_without_their_four_usual_neighbours": {"C bonded to 1 C and 3 Si": 2}}, "shortest_and_longest_bonds_ang": {"Si–C": [1.81, 1.98], "C–C": [1.74, 1.74]}, "least_and_greatest_bond_angle_deg": [89, 128]}, "at_the_core": {"ang_from_the_core's_middle": 1.5, "side": "level with its middle", "clean_site's_Voronoi_volume_percent_over_the_crystal's": 11.6, "clean_site's_neighbours": {"C": 4}, "electron's_potential_energy_at_the_clean_site_over_the_far_atoms'_eV": -0.25, "nearest_atoms": "4 C at 1.98–2.02 Å", "ang_off_its_site": 0.03, "host_atoms_that_moved_over_0.3_bonds": 0, "Lowdin_charge_e": 0.83, "moment_added_to_the_cell_muB": 0.0, "atoms": ["Ge 0.00 0.00 0.00", "C 1.10 -0.64 1.52", "C 0.93 -0.62 -1.65", "C -0.17 1.95 -0.40", "C -1.61 -0.80 0.94", "Si 0.77 2.56 1.14", "Si 0.10 0.01 2.94", "Si -1.55 -2.58 0.33", "Si 1.06 -2.50 -1.48", "Si 2.77 0.04 1.39", "C -1.53 -0.78 2.63", "Si 2.70 0.05 -1.69", "Si 1.11 -2.53 1.61", "Si -3.19 0.01 0.57", "Si 0.10 0.01 -3.25", "Si -2.00 2.49 -0.66", "C -0.13 1.90 2.67", "Si 0.76 2.55 -1.94"]}, "in_the_perfect_crystal": {"nearest_atoms": "4 C at 1.95–1.96 Å", "ang_off_its_site": 0.0, "host_atoms_that_moved_over_0.3_bonds": 0, "Lowdin_charge_e": 0.89, "moment_added_to_the_cell_muB": 0.0, "relaxation_volume_from_the_cell's_pressure_ang3": 3.0, "atoms": ["Ge 0.00 0.00 0.00", "C -0.92 -0.66 -1.59", "C -0.92 -0.66 1.59", "C 1.84 -0.66 0.00", "C 0.00 1.96 0.00", "Si 0.00 0.00 3.09", "Si 0.00 0.00 -3.09", "Si -2.68 0.00 -1.55", "Si 2.68 0.00 1.54", "Si 2.68 0.00 -1.54", "Si -2.68 0.00 1.55", "Si -0.89 2.53 1.55", "Si -0.89 2.53 -1.55", "Si 1.78 2.53 0.00", "Si -0.89 -2.53 1.55", "Si -0.89 -2.53 -1.55", "Si 1.79 -2.53 0.00"]}}, "run_times": ["r²SCAN relaxation of the host alone in the dipole's cell, with a search for lower electronic states, in our DFT code (896 atoms): 552 s on 32 vCPUs (AMD EPYC).", "a search of a defect's sites and shapes, with the learned potential PET-MAD, 2 runs (896 atoms): 244 to 331 s each on 16 vCPUs (AMD EPYC).", "r²SCAN relaxation of the defect in the dipole's cell, with a search for lower electronic states, in our DFT code, 23 runs (896 atoms): 31 to 248 s each on one H100.", "relaxations with a learned potential, and not DFT, 7 runs (896 atoms): 5 to 20 s each on one shared H100.", "r²SCAN relaxation of the host after the guest has left, in the dipole's cell, with a search for lower electronic states, in our DFT code, 2 runs (896 atoms): 35 to 40 s each on one H100.", "HSE06 single point of the defect in the dipole's cell, with a search for lower electronic states, in our DFT code, 3 runs (896 atoms): 61 to 66 s each on one H100.", "HSE06 single point of the host alone in the dipole's cell, with a search for lower electronic states, in our DFT code (896 atoms): 57 s on one H200.", "r²SCAN relaxation of carriers that the clean core traps, in the dipole's cell, with a search for lower electronic states, in our DFT code, 2 runs (896 atoms): 652 to 792 s each on 32 vCPUs (AMD EPYC).", "HSE06 single point of carriers that the clean core traps, in the dipole's cell, with a search for lower electronic states, in our DFT code (896 atoms): 57 s on one H200.", "dielectric-dependent r²SCAN hybrid single point of the defect in the dipole's cell, with a search for lower electronic states, in our DFT code (896 atoms): 87 s on one H100.", "dielectric-dependent r²SCAN hybrid single point of the host alone in the dipole's cell, with a search for lower electronic states, in our DFT code (896 atoms): 78 s on one H200.", "r²SCAN relaxation of the host alone in the perfect supercell, with a search for lower electronic states, in our DFT code (896 atoms): 455 s on 32 vCPUs (AMD EPYC).", "r²SCAN relaxation of the defect in the perfect supercell, with a search for lower electronic states, in our DFT code, 6 runs (896 atoms): 31 to 39 s each on one H100.", "HSE06 single point of the defect in the perfect supercell, with a search for lower electronic states, in our DFT code (896 atoms): 63 s on one H100.", "HSE06 single point of the host alone in the perfect supercell, with a search for lower electronic states, in our DFT code (896 atoms): 61 s on one H200.", "dielectric-dependent r²SCAN hybrid single point of the defect in the perfect supercell, with a search for lower electronic states, in our DFT code (896 atoms): 87 s on one H100.", "dielectric-dependent r²SCAN hybrid single point of the host alone in the perfect supercell, with a search for lower electronic states, in our DFT code (896 atoms): 88 s on one H100."]}